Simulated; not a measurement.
{"series": "Defects on Si's site in 4H-SiC, at a charge of −1, as scatterers of heat", "what_changes": "the guest", "about": "These values are gathered from the members' own records, and the series may have further members that aren't given here. A pair of members is compared in the methods that have both. The methods disagree on it if two put it in opposite orders, each by more than any stated margin, and it's otherwise too close to tell if one is within that margin. Signs are counted likewise. A percentage is null where the mean size is within the margin. Agreement between methods doesn't show that they're right.", "quantities": [{"quantity": "the thermal resistivity that 1e20 defects per cm³ add at 300 K, in m K/kW", "methods_and_checks": ["Each value is from VASP's force constants in that method, our T-matrix for one defect, and phono3py's Boltzmann equation, with our own sum over the three lowest branches. HSE06 and PBEsol take part of their force constants from r²SCAN, so the three aren't independent. Scattering by free carriers is left out, and for dopants that give them the measured added resistivity is typically four times r²SCAN's. For other impurities r²SCAN's is typically off by a factor of 1.6, either way. Both missed our pass mark of 1.5. Defects nearly always lower the conductivity, so the tally of signs says little here."], "members": [{"member": "B", "note": "It's at 2b (0.3333, 0.6667, 0.25).", "r²SCAN": 0.456, "HSE06": 0.449, "PBEsol": 0.473}, {"member": "Al", "note": "It's at 2b (0.3333, 0.6667, 0.25).", "r²SCAN": 0.274, "HSE06": 0.281, "PBEsol": 0.291}, {"member": "Sc", "note": "It's at 2a (0, 0, 0).", "r²SCAN": 2.55, "HSE06": 2.55, "PBEsol": 2.8}, {"member": "V", "note": "It's at 2a (0, 0, 0).", "r²SCAN": 2.39, "HSE06": 2.31, "PBEsol": 2.84}, {"member": "Cr", "note": "It's rough in PBEsol, for a reason that its own record gives. It's at 2b (0.3333, 0.6667, 0.25).", "r²SCAN": 4.88, "PBEsol": 3.59}, {"member": "Mn", "note": "It's rough in every method, for a reason that its own record gives. It's at 2a (0, 0, 0).", "r²SCAN": 3.95, "HSE06": 3.8, "PBEsol": 12.3}, {"member": "Fe", "note": "It's at 2b (0.3333, 0.6667, 0.25).", "r²SCAN": 2.22, "HSE06": 2.17, "PBEsol": 2.4}, {"member": "Ni", "note": "It's at 2b (0.3333, 0.6667, 0.25).", "r²SCAN": 2.41, "HSE06": 2.31, "PBEsol": 2.67}, {"member": "Zn", "note": "It's rough in every method, for a reason that its own record gives. It's at 2b (0.3333, 0.6667, 0.25).", "r²SCAN": 3.49, "HSE06": 3.5, "PBEsol": 3.84}, {"member": "Ga", "note": "It's at 2b (0.3333, 0.6667, 0.25).", "r²SCAN": 2.52, "HSE06": 2.47, "PBEsol": 2.7}, {"member": "Y", "note": "It's at 2a (0, 0, 0).", "r²SCAN": 4.36, "HSE06": 4.34, "PBEsol": 4.64}, {"member": "Nb", "note": "It's rough in every method, for a reason that its own record gives. It's at 2a (0, 0, 0).", "r²SCAN": 4.2, "HSE06": 4.12, "PBEsol": 4.58}, {"member": "Pd", "note": "It's at 2b (0.3333, 0.6667, 0.25).", "r²SCAN": 4.15, "HSE06": 4.08, "PBEsol": 4.48}, {"member": "Ag", "note": "It's rough in r²SCAN and PBEsol, for a reason that its own record gives. It's at 2b (0.3333, 0.6667, 0.25).", "r²SCAN": 7.6, "PBEsol": 6.99}, {"member": "In", "note": "It's at 2b (0.3333, 0.6667, 0.25).", "r²SCAN": 3.99, "HSE06": 3.93, "PBEsol": 4.27}, {"member": "La", "note": "It's at 2a (0, 0, 0).", "r²SCAN": 5.85, "HSE06": 5.76, "PBEsol": 6.14}, {"member": "Gd", "note": "It's at 2a (0, 0, 0).", "r²SCAN": 5.66, "HSE06": 5.58, "PBEsol": 5.92}, {"member": "Er", "note": "It's at 2a (0, 0, 0).", "r²SCAN": 5.66, "HSE06": 5.57, "PBEsol": 5.92}, {"member": "Pt", "note": "It's at 2b (0.3333, 0.6667, 0.25).", "r²SCAN": 5.39, "HSE06": 5.32, "PBEsol": 5.78}, {"member": "Au", "note": "It's rough in r²SCAN and HSE06, for a reason that its own record gives. It's at 2b (0.3333, 0.6667, 0.25).", "r²SCAN": 9.12, "HSE06": 7.83}], "agreement": {"all methods": {"on_each_member's_sign": {"agree": 20, "disagree": 0}, "on_each_pair's_order": {"agree": 169, "disagree": 18, "too_close_to_tell": 1}}, "PBEsol against r²SCAN": {"on_each_member's_sign": {"agree": 19, "disagree": 0}, "on_each_pair's_order": {"agree": 152, "disagree": 18, "too_close_to_tell": 1}, "mean_difference": 0.559, "mean_absolute_difference_as_percent_of_the_mean_size": 20.0, "mean_absolute_difference_in_changes_between_members_as_percent_of_their_mean_size": 55.2}, "HSE06 against r²SCAN": {"on_each_member's_sign": {"agree": 18, "disagree": 0}, "on_each_pair's_order": {"agree": 151, "disagree": 0, "too_close_to_tell": 2}, "mean_difference": -0.126, "mean_absolute_difference_as_percent_of_the_mean_size": 3.4, "mean_absolute_difference_in_changes_between_members_as_percent_of_their_mean_size": 7.7}}}, {"quantity": "the fall in the conductivity, as a mean over directions, at 300 K with 1e20 defects per cm³, in per cent", "methods_and_checks": ["Each value is from VASP's force constants in that method, our T-matrix for one defect, and phono3py's Boltzmann equation, with our own sum over the three lowest branches. HSE06 and PBEsol take part of their force constants from r²SCAN, so the three aren't independent. Scattering by free carriers is left out, and for dopants that give them the measured added resistivity is typically four times r²SCAN's. For other impurities r²SCAN's is typically off by a factor of 1.6, either way. Both missed our pass mark of 1.5. Defects nearly always lower the conductivity, so the tally of signs says little here."], "members": [{"member": "B", "note": "It's at 2b (0.3333, 0.6667, 0.25).", "r²SCAN": 15.8, "HSE06": 16.9, "PBEsol": 16.4}, {"member": "Al", "note": "It's at 2b (0.3333, 0.6667, 0.25).", "r²SCAN": 10.1, "HSE06": 11.3, "PBEsol": 10.8}, {"member": "Sc", "note": "It's at 2a (0, 0, 0).", "r²SCAN": 51.3, "HSE06": 53.7, "PBEsol": 53.7}, {"member": "V", "note": "It's at 2a (0, 0, 0).", "r²SCAN": 49.6, "HSE06": 51.1, "PBEsol": 54.1}, {"member": "Cr", "note": "It's rough in PBEsol, for a reason that its own record gives. It's at 2b (0.3333, 0.6667, 0.25).", "r²SCAN": 66.8, "PBEsol": 59.8}, {"member": "Mn", "note": "It's rough in every method, for a reason that its own record gives. It's at 2a (0, 0, 0).", "r²SCAN": 61.9, "HSE06": 63.3, "PBEsol": 83.6}, {"member": "Fe", "note": "It's at 2b (0.3333, 0.6667, 0.25).", "r²SCAN": 47.7, "HSE06": 49.7, "PBEsol": 49.9}, {"member": "Ni", "note": "It's at 2b (0.3333, 0.6667, 0.25).", "r²SCAN": 49.8, "HSE06": 51.2, "PBEsol": 52.5}, {"member": "Zn", "note": "It's rough in every method, for a reason that its own record gives. It's at 2b (0.3333, 0.6667, 0.25).", "r²SCAN": 59.0, "HSE06": 61.4, "PBEsol": 61.4}, {"member": "Ga", "note": "It's at 2b (0.3333, 0.6667, 0.25).", "r²SCAN": 51.0, "HSE06": 52.9, "PBEsol": 52.8}, {"member": "Y", "note": "It's at 2a (0, 0, 0).", "r²SCAN": 64.3, "HSE06": 66.3, "PBEsol": 65.8}, {"member": "Nb", "note": "It's rough in every method, for a reason that its own record gives. It's at 2a (0, 0, 0).", "r²SCAN": 63.4, "HSE06": 65.1, "PBEsol": 65.5}, {"member": "Pd", "note": "It's at 2b (0.3333, 0.6667, 0.25).", "r²SCAN": 63.1, "HSE06": 64.9, "PBEsol": 65.0}, {"member": "Ag", "note": "It's rough in r²SCAN and PBEsol, for a reason that its own record gives. It's at 2b (0.3333, 0.6667, 0.25).", "r²SCAN": 75.8, "PBEsol": 74.4}, {"member": "In", "note": "It's at 2b (0.3333, 0.6667, 0.25).", "r²SCAN": 62.2, "HSE06": 64.1, "PBEsol": 63.9}, {"member": "La", "note": "It's at 2a (0, 0, 0).", "r²SCAN": 70.7, "HSE06": 72.3, "PBEsol": 71.8}, {"member": "Gd", "note": "It's at 2a (0, 0, 0).", "r²SCAN": 70.0, "HSE06": 71.7, "PBEsol": 71.1}, {"member": "Er", "note": "It's at 2a (0, 0, 0).", "r²SCAN": 70.0, "HSE06": 71.6, "PBEsol": 71.0}, {"member": "Pt", "note": "It's at 2b (0.3333, 0.6667, 0.25).", "r²SCAN": 69.0, "HSE06": 70.7, "PBEsol": 70.6}, {"member": "Au", "note": "It's rough in r²SCAN and HSE06, for a reason that its own record gives. It's at 2b (0.3333, 0.6667, 0.25).", "r²SCAN": 79.0, "HSE06": 78.0}], "agreement": {"margin": 1.0, "all methods": {"on_each_member's_sign": {"agree": 20, "disagree": 0}, "on_each_pair's_order": {"agree": 158, "disagree": 15, "too_close_to_tell": 15}}, "PBEsol against r²SCAN": {"on_each_member's_sign": {"agree": 19, "disagree": 0}, "on_each_pair's_order": {"agree": 142, "disagree": 15, "too_close_to_tell": 14}, "mean_difference": 2.24, "mean_absolute_difference_as_percent_of_the_mean_size": 5.5, "mean_absolute_difference_in_changes_between_members_as_percent_of_their_mean_size": 22.8}, "HSE06 against r²SCAN": {"on_each_member's_sign": {"agree": 18, "disagree": 0}, "on_each_pair's_order": {"agree": 141, "disagree": 0, "too_close_to_tell": 12}, "mean_difference": 1.57, "mean_absolute_difference_as_percent_of_the_mean_size": 3.0, "mean_absolute_difference_in_changes_between_members_as_percent_of_their_mean_size": 3.6}}}, {"quantity": "the guest's mean stiffness against being moved alone, as a change in per cent from that of the atom that it replaces", "methods_and_checks": ["Each value is from VASP's force constants in that method, our T-matrix for one defect, and phono3py's Boltzmann equation, with our own sum over the three lowest branches. HSE06 and PBEsol take part of their force constants from r²SCAN, so the three aren't independent. Scattering by free carriers is left out, and for dopants that give them the measured added resistivity is typically four times r²SCAN's. For other impurities r²SCAN's is typically off by a factor of 1.6, either way. Both missed our pass mark of 1.5."], "members": [{"member": "B", "note": "It's at 2b (0.3333, 0.6667, 0.25).", "r²SCAN": -41.0, "HSE06": -38.0, "PBEsol": -37.0}, {"member": "Al", "note": "It's at 2b (0.3333, 0.6667, 0.25).", "r²SCAN": -22.0, "HSE06": -24.0, "PBEsol": -23.0}, {"member": "Sc", "note": "It's at 2a (0, 0, 0).", "r²SCAN": -22.0, "HSE06": -23.0, "PBEsol": -23.0}, {"member": "V", "note": "It's at 2a (0, 0, 0).", "r²SCAN": -28.0, "HSE06": -27.0, "PBEsol": -33.0}, {"member": "Cr", "note": "It's rough in PBEsol, for a reason that its own record gives. It's at 2b (0.3333, 0.6667, 0.25).", "r²SCAN": -28.0, "PBEsol": -27.0}, {"member": "Mn", "note": "It's rough in every method, for a reason that its own record gives. It's at 2a (0, 0, 0).", "r²SCAN": -37.0, "HSE06": -38.0, "PBEsol": -36.0}, {"member": "Fe", "note": "It's at 2b (0.3333, 0.6667, 0.25).", "r²SCAN": -33.0, "HSE06": -31.0, "PBEsol": -33.0}, {"member": "Ni", "note": "It's at 2b (0.3333, 0.6667, 0.25).", "r²SCAN": -43.0, "HSE06": -41.0, "PBEsol": -46.0}, {"member": "Zn", "note": "It's rough in every method, for a reason that its own record gives. It's at 2b (0.3333, 0.6667, 0.25).", "r²SCAN": -54.0, "HSE06": -55.0, "PBEsol": -54.0}, {"member": "Ga", "note": "It's at 2b (0.3333, 0.6667, 0.25).", "r²SCAN": -27.0, "HSE06": -28.0, "PBEsol": -28.0}, {"member": "Y", "note": "It's at 2a (0, 0, 0).", "r²SCAN": -18.0, "HSE06": -19.0, "PBEsol": -18.0}, {"member": "Nb", "note": "It's rough in every method, for a reason that its own record gives. It's at 2a (0, 0, 0).", "r²SCAN": -17.0, "HSE06": -17.0, "PBEsol": -12.0}, {"member": "Pd", "note": "It's at 2b (0.3333, 0.6667, 0.25).", "r²SCAN": -48.0, "HSE06": -47.0, "PBEsol": -47.0}, {"member": "Ag", "note": "It's rough in r²SCAN and PBEsol, for a reason that its own record gives. It's at 2b (0.3333, 0.6667, 0.25).", "r²SCAN": -56.0, "PBEsol": -53.0}, {"member": "In", "note": "It's at 2b (0.3333, 0.6667, 0.25).", "r²SCAN": -20.0, "HSE06": -21.0, "PBEsol": -21.0}, {"member": "La", "note": "It's at 2a (0, 0, 0).", "r²SCAN": -24.0, "HSE06": -24.0, "PBEsol": -25.0}, {"member": "Gd", "note": "It's at 2a (0, 0, 0).", "r²SCAN": -14.0, "HSE06": -15.0, "PBEsol": -14.0}, {"member": "Er", "note": "It's at 2a (0, 0, 0).", "r²SCAN": -13.0, "HSE06": -14.0, "PBEsol": -13.0}, {"member": "Pt", "note": "It's at 2b (0.3333, 0.6667, 0.25).", "r²SCAN": -43.0, "HSE06": -40.0, "PBEsol": -40.0}, {"member": "Au", "note": "It's rough in r²SCAN and HSE06, for a reason that its own record gives. It's at 2b (0.3333, 0.6667, 0.25).", "r²SCAN": -55.0, "HSE06": -53.0}], "agreement": {"margin": 2.0, "all methods": {"on_each_member's_sign": {"agree": 20, "disagree": 0}, "on_each_pair's_order": {"agree": 165, "disagree": 0, "too_close_to_tell": 23}}, "PBEsol against r²SCAN": {"on_each_member's_sign": {"agree": 19, "disagree": 0}, "on_each_pair's_order": {"agree": 150, "disagree": 0, "too_close_to_tell": 21}, "mean_difference": 0.263, "mean_absolute_difference_as_percent_of_the_mean_size": 5.3, "mean_absolute_difference_in_changes_between_members_as_percent_of_their_mean_size": 16.7}, "HSE06 against r²SCAN": {"on_each_member's_sign": {"agree": 18, "disagree": 0}, "on_each_pair's_order": {"agree": 137, "disagree": 0, "too_close_to_tell": 16}, "mean_difference": 0.222, "mean_absolute_difference_as_percent_of_the_mean_size": 4.3, "mean_absolute_difference_in_changes_between_members_as_percent_of_their_mean_size": 11.2}}}]}